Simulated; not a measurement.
{"series": "Ti on W in 2H-WSe₂", "what_changes": "the dopant's concentration, and with it the shape of its ordered array", "about": "These values are gathered from the members' own records, and the series may have further members that aren't given here. A pair of members is compared in the methods that have both. The methods disagree on it if two put it in opposite orders, each by more than any stated margin, and it's otherwise too close to tell if one is within that margin. Signs are counted likewise. A percentage is null where the mean size is within the margin. Agreement between methods doesn't show that they're right.", "quantities": [{"quantity": "free electrons for each dopant, with holes negative", "methods_and_checks": ["Plane-wave PAW calculations in VASP 6.6.1 (our patched build) of ordered supercells with the undoped lattice, on r²SCAN's structures (with rVV10 in a layered host), with no spin–orbit coupling. Our own script unfolds their bands onto the host's."], "members": [{"member": "4.17% of the W sites (6.7×10²⁰ cm⁻³)", "note": "In TASK and LAK it has a moment. In TASK and LAK its carriers are neither clearly free nor clearly bound. In TASK and LAK a band edge isn't well defined.", "r²SCAN": -2.0}, {"member": "12.5% of the W sites (2.0×10²¹ cm⁻³)", "note": "In r²SCAN, TASK and LAK its carriers are neither clearly free nor clearly bound. In HSE06, r²SCAN, TASK and LAK a band edge isn't well defined.", "HSE06": 0.0}]}, {"quantity": "the lattice's mean linear strain over the dopants' density, in Å³", "methods_and_checks": ["r²SCAN+rVV10 in VASP 6.6.1 (our patched build): the stress of an ordered supercell, relaxed at the undoped lattice, over the host's stiffness. Against measured lattices, for 17 dopants in Si, Ge, diamond, GaAs, GaSb and two oxides, the median error in the strain over the dopants' density was 0.25 Å³, or 9%, with every sign right, which passed our check. In those oxides, Nb's in SrTiO₃ was 1% too large, and Sn's in In₂O₃ 37% too small. It has no layered host. "], "members": [{"member": "4.17% of the W sites (6.7×10²⁰ cm⁻³)", "note": "In TASK and LAK it has a moment. In TASK and LAK its carriers are neither clearly free nor clearly bound. In TASK and LAK a band edge isn't well defined.", "r²SCAN+rVV10": 0.03}, {"member": "12.5% of the W sites (2.0×10²¹ cm⁻³)", "note": "In r²SCAN, TASK and LAK its carriers are neither clearly free nor clearly bound. In HSE06, r²SCAN, TASK and LAK a band edge isn't well defined.", "r²SCAN+rVV10": 0.78}]}, {"quantity": "the strain across c over the dopants' density, in Å³", "methods_and_checks": ["r²SCAN+rVV10 in VASP 6.6.1 (our patched build): the stress of an ordered supercell, relaxed at the undoped lattice, over the host's stiffness. Against measured lattices, for 17 dopants in Si, Ge, diamond, GaAs, GaSb and two oxides, the median error in the strain over the dopants' density was 0.25 Å³, or 9%, with every sign right, which passed our check. In those oxides, Nb's in SrTiO₃ was 1% too large, and Sn's in In₂O₃ 37% too small. It has no layered host. "], "members": [{"member": "4.17% of the W sites (6.7×10²⁰ cm⁻³)", "note": "In TASK and LAK it has a moment. In TASK and LAK its carriers are neither clearly free nor clearly bound. In TASK and LAK a band edge isn't well defined.", "r²SCAN+rVV10": 5.43}, {"member": "12.5% of the W sites (2.0×10²¹ cm⁻³)", "note": "In r²SCAN, TASK and LAK its carriers are neither clearly free nor clearly bound. In HSE06, r²SCAN, TASK and LAK a band edge isn't well defined.", "r²SCAN+rVV10": 3.8}]}, {"quantity": "the strain along c over the dopants' density, in Å³", "methods_and_checks": ["r²SCAN+rVV10 in VASP 6.6.1 (our patched build): the stress of an ordered supercell, relaxed at the undoped lattice, over the host's stiffness. Against measured lattices, for 17 dopants in Si, Ge, diamond, GaAs, GaSb and two oxides, the median error in the strain over the dopants' density was 0.25 Å³, or 9%, with every sign right, which passed our check. In those oxides, Nb's in SrTiO₃ was 1% too large, and Sn's in In₂O₃ 37% too small. It has no layered host. "], "members": [{"member": "4.17% of the W sites (6.7×10²⁰ cm⁻³)", "note": "In TASK and LAK it has a moment. In TASK and LAK its carriers are neither clearly free nor clearly bound. In TASK and LAK a band edge isn't well defined.", "r²SCAN+rVV10": -10.78}, {"member": "12.5% of the W sites (2.0×10²¹ cm⁻³)", "note": "In r²SCAN, TASK and LAK its carriers are neither clearly free nor clearly bound. In HSE06, r²SCAN, TASK and LAK a band edge isn't well defined.", "r²SCAN+rVV10": -5.26}]}]}